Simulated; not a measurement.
{"formula": "CoIr2Ge4", "space_group": "C2/m", "property": "Mössbauer parameters", "of": {"nucleus": "193Ir"}, "method": {"name": "r²SCAN", "program": "dft", "known_error": "These runs use's own PAW data, which differ from the ground state's."}, "notes": ["Spin–orbit coupling is left out, which can move the gradients at and beside Ir. In our tests it moved some heavy elements' by next to nothing, and Bi's in Bi₂Se₃ by over half.", "The remaining notes are on the crystal's structure and ground state.", "r²SCAN puts the magnetic metals Cr, Fe and Co too low in energy beside many of their compounds, so one that has been made can seem unstable, most of all where that element is among its competing phases."], "values": {"sites": {"Ir": {"isomer_shift_mm_per_s": -0.14, "quadrupole_splitting_mm_per_s": 2.84, "Vzz_1e21_V_per_m2": 18.1, "asymmetry": 0.32, "Vzz_axis": "along b"}}}, "structure": {"cell": {"a": 11.805, "b": 3.487, "c": 6.154, "beta": 115.71}, "sites": [["Co", "2a", 0, 0, 0], ["Ir", "4i", 0.2549, 0, 0.3057], ["Ge", "4i", 0.1502, 0, 0.8446], ["Ge", "4i", 0.411, 0, 0.7195]], "relaxed_in": "r²SCAN", "starting_structure": "a calculated one from the Alexandria database"}, "ground_state": {"method": "r²SCAN", "program": "dft", "energy_above_hull_meV_per_atom": 61, "magnetic_order": "none"}, "notes_on_the_results": {"notes": ["The parameters are for atoms at rest. Velocities are for the γ ray of 73 keV. The splitting has the sign of eQVzz, for the ground level's tabulated quadrupole moment Q of +751 mb (Stone, IAEA, INDC(NDS)-0833, 2021).", "By Löwdin's projections in the DFT code, Ir's d orbitals hold 8.08 electrons, and dxy + dx²−y² − (dxz + dyz)/2 − dz² is −0.07, with z along the axis of Vzz. These counts move charge from anions to cations, so they compare only between sites with like neighbours, and to about 0.03 electron. A positive imbalance makes Vzz more positive, but uneven p orbitals, which aren't counted, often outweigh it.", "The isomer shift is against Ir metal, from the density at the nucleus by a straight line that is fitted to the measured shifts of 7 sites. So few sites make the known error itself unsure, and five of them are complex ions, which we calculated in salts of our own choice."]}, "run_times": {"this_property": ["r²SCAN single point with electric field gradients (7 atoms, 3,900 k-points): 32 s on 16 vCPUs (Intel Xeon).", "r²SCAN single point with electric field gradients on a coarser k-mesh as a check (7 atoms, 1,620 k-points): 71 s on 4 vCPUs (Intel Xeon).", "r²SCAN single point (7 atoms, 784 k-points): 14 s on 16 vCPUs (AMD EPYC).", "Together these used 17 vCPU-minutes."]}}